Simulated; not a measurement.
{"formula": "RbAuSe", "space_group": "Cmcm", "property": "point defect", "of": {"defect": "Ba on Au's site"}, "method": {"name": "r²SCAN+rVV10 supercell at one k-point, searched from several starting structures in PBEsol, corrected for its size, and set against HSE06's band edges", "program": "VASP 6.6.1, with our DFT code for the band edges and the permittivity, and pydefect 0.10.1 for the correction"}, "notes": ["Charges from +1 to −3 were calculated, in a supercell of 48 atoms whose images lie 12.6 Å apart. There, at one mean-value k-point, away from Γ, VASP relaxed 19 defect structures with PBEsol, and then, with r²SCAN+rVV10, the best at each charge that the defect held. A relaxation stops, often at its first step in the second functional, once it is predicted to gain under 4 meV more in the first or 8 meV in the second, and that gain is counted. One that runs out of steps may have up to 50 meV left. The size correction (after Kumagai and Oba) uses a static permittivity of 5.3 to 9.5 by axis.", "Only the nearest neighbours are listed, so longer bonds may be left out.", "The remaining notes are on the crystal's structure and ground state.", "The gap in r²SCAN+rVV10 is typically 20 to 30% too narrow, by our tests.", "With spin–orbit coupling a gap in r²SCAN+rVV10 is usually too narrow, so it needn't be nearer the real one than the gap without."], "caution": "Some of these results are doubtful; see the notes after them.", "values": {"stable_charges": null, "transition_levels": null, "formation_energy_with_fermi_level_at_valence_band_top_eV": null, "formation_energy_with_fermi_level_in_mid_gap_eV": null}, "structure": {"cell": {"a": 6.719, "b": 8.348, "c": 6.688}, "sites": [["Rb", "4c", 0, 0.3686, 0.25], ["Au", "4a", 0, 0, 0], ["Se", "4c", 0, 0.788, 0.25]], "relaxed_in": "r²SCAN+rVV10", "starting_structure": "a measured one from the Crystallography Open Database"}, "ground_state": {"method": "r²SCAN+rVV10", "program": "our DFT code", "energy_above_hull_meV_per_atom": 0, "magnetic_order": "none"}, "notes_on_the_results": {"notes": ["The band edges are HSE06's, by our DFT code, 2.7 eV apart. Aligned by the mean electrostatic potential, HSE06's valence-band top lies 0.37 eV below r²SCAN+rVV10's, and its conduction-band bottom 0.19 eV above r²SCAN+rVV10's, whose gap is 2.10 eV with the supercell's settings. These values leave out spin–orbit coupling, which narrows the ground state's gap by 0.10 eV. Unless it is said below, a deep level stays put while those edges move, so its depth changes by that edge's shift.", "The defect's levels aren't settled, since at a charge of −1 and −3 the whole cell rearranged. Started from the same rearrangement, the perfect supercell gains nothing that matters in PBEsol, so the rearrangement is the defect's own, and reaches too far for this cell.", "The study goes on without counting those runs of the defect, so none of the numbers below is settled. That leaves no calculated state at a charge of −3, though one there may be stable. It may lie far lower, so any formation energy below may be far too high, and any charge beyond those that were calculated is a guess. As the Fermi level rises through the gap, the defect's charge goes from +1 to 0. (+1/0) lies 1.98 eV above the valence-band top and 0.68 eV below the conduction-band bottom: its electron traps itself on and around one Au (one with 2 Se neighbours). That comes from the closed shell's own orbital, counted from the band edge, which avoids the self-interaction that spreads such a carrier. This level moves with that edge, so HSE06's shift is no part of its depth. A missing state could only deepen the donor level.", "At a charge of +1, it has 4 Se at 3.03 to 3.27 Å, 2 Rb at 3.52 Å and 2 Au at 3.53 Å, where Au had 2 Se at 2.43 Å and 2 Au at 3.34 Å, and lies 1.3 Å off the site. At a charge of 0 the defect has the trapped electron. 41% of its orbital is on one Au, with 38% in all on two Se nearby. The Au's 2 bonds to Se, of 2.43 to 2.46 Å, lengthen by between 0.24 and 0.67 Å. The angle between those two bonds closes from 180° to 168°. Farther out, one Ba at 5.44 Å moves most, by 1.80 Å.", "Formation energy, not settled: 2.74 eV with the Fermi level in mid-gap (1.41 eV at the valence-band top and 3.39 eV at the conduction-band bottom), under the conditions of growth that favour the defect most, with chemical potentials, counted from the elements at 0 K, of −3.96 eV for Ba and 0.00 eV for Au, in equilibrium with elemental Au, solid Rb₃AuSe₂ (structure by analogy) and solid BaSe from the Materials Project.", "At a charge of 0 the defect can capture a hole from the valence-band top, which frees 1.98 eV. Its luminescence isn't settled, since its levels aren't, so these numbers are only for information. The atoms then rearrange, by 32.0 amu^½ Å in mass-weighted distance, and give 1.49 eV to phonons, so the emission peaks at 0.49 eV. Of that relaxation, 0.11 eV is the correction for the cell's size, mostly for the ions' polarisation beyond it. The motion and its forces are only those within the cell. An atom moves by 1.5 Å or more, so that distance is too long if a like site lies nearer. By the forces that set off that motion, the phonons' mean energy is 11 meV, and so the Huang–Rhys factor is 139. That makes the band 0.30 eV wide at half its height in the cold, and 0.66 eV at 300 K. The two states' parabolas cross 0.04 eV up, which is the classical barrier to capture without light. Any error in HSE06's gap passes into these energies.", "At a charge of −1 and −3 at least one starting structure didn't settle, or rearranged the whole cell, and is left out.", "These further numbers aren't settled. States at a charge of −1 and −3 aren't counted, since the whole cell rearranged. If they are counted, then by r²SCAN+rVV10's own states, at +1, 0, −1, −2 and −3, without the trapped one, (+1/−1) lies 0.53 eV below the conduction-band bottom, and (−1/−3) lies 0.32 eV below the conduction-band bottom."], "on_the_method": {"known_error": "Twenty donors' levels were 0.15 eV from measured ones on average, but the seven deeper than 0.1 eV were 0.4 off and the worst 1.4; formation energies were 0.5 eV off for Schottky and Frenkel pairs, nearly all in halides, and a like calculation of neutral oxygen vacancies was 0.8 eV off."}}, "run_times": {"this_property": ["Our DFT code, r²SCAN single point, 2 runs (6 atoms): 6 s (60 k-points) and 6 s (192 k-points) on 4 vCPUs (AMD EPYC).", "Our DFT code, r²SCAN single point with band energies, 4 runs (6 atoms, 60 k-points): from 6 s to 8 s (both of those: bands at 16 k-points) on 4 vCPUs (AMD EPYC), summing to 29 s.", "Our DFT code, HSE06 single point with band energies (6 atoms, 64 k-points, bands at 3 k-points): 50 s on 16 vCPUs (AMD EPYC).", "Our DFT code, r²SCAN single point with band energies (6 atoms, 108 k-points, bands at 4 k-points): 8 s on 4 vCPUs (AMD EPYC).", "Our DFT code, r²SCAN DFPT Γ-point phonons, permittivity and Born charges with their ground state (6 atoms, 72 k-points, further k-points of its own for the field's response): 24 s on 16 vCPUs (AMD EPYC).", "pydefect, finite-size charge corrections, 23 runs: 2 to 3 s each on 4 vCPUs, summing to 55 s.", "Its runs, timed or not, include those on the perfect crystal, and any on an element, but not those behind its hull of competing phases."]}}